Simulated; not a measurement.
{"formula": "Gd2HfO5", "space_group": "Pnma", "property": "effective masses", "method": {"name": "r²SCAN without spin–orbit coupling or phonons, as the bare bands' conductivity masses, averaged over each edge's carriers at 300 K", "program": "The DFT code and BoltzTraP2 26.3.1", "known_error": "We have no test on magnets or on bands as narrow as its holes', whose masses depend strongly on the functional, and whose real carriers often hop as small polarons."}, "notes": ["A carrier's mass is the harmonic mean over directions.", "The distance to the next band is the least at one k-point, among the states within 0.1 eV of the edge.", "The moments are held in their order, which a real crystal may have lost at 300 K. Another order, even of nearly the same energy, can halve or double a heavy mass.", "Coordinates of k are in the reciprocal axes of the conventional cell.", "The remaining notes are on the crystal's structure and ground state.", "The gap in r²SCAN is typically 20 to 30% too narrow, by our tests.", "r²SCAN can choose the wrong magnetic order, or give one to a crystal that really has none."], "caution": "The crystal's structure or ground state is in some doubt; see the notes after the results.", "values": {"electron_mass_mₑ": 0.61, "electron_masses_by_direction_mₑ": {"along b": 0.56, "along c": 0.6, "along a": 0.67}, "electron_density_of_states_mass_mₑ": 0.58, "effective_density_of_conduction_states_at_300_K_per_cm3": 1.1e+19, "conduction_bottom_at": "Γ", "distance_to_the_next_conduction_band_of_its_spin_eV": 0.27, "hole_mass_mₑ": 8.1, "hole_masses_by_direction_mₑ": {"along a": 6.2, "along c": 7.1, "along b": 15}, "hole_density_of_states_mass_mₑ": 10, "effective_density_of_valence_states_at_300_K_per_cm3": 7.9e+20, "valence_top_at": "near k = (0, 0.39, 0)", "distance_to_the_next_valence_band_of_its_spin_eV": 0.0}, "structure": {"cell": {"a": 10.725, "b": 3.777, "c": 11.619}, "sites": [["Gd", "4c", 0.1239, 0.25, 0.2257], ["Gd", "4c", 0.131, 0.25, 0.5606], ["Hf", "4c", 0.1657, 0.25, 0.8884], ["O", "4c", 0.2325, 0.25, 0.0522], ["O", "4c", 0.2472, 0.25, 0.7331], ["O", "4c", 0.2635, 0.25, 0.3905], ["O", "4c", 0.4902, 0.25, 0.6509], ["O", "4c", 0.4988, 0.25, 0.1049]], "relaxed_in": "r²SCAN", "starting_structure": "a calculated one from the Alexandria database"}, "ground_state": {"method": "r²SCAN", "program": "dft", "energy_above_hull_meV_per_atom": 49, "magnetic_order": "antiferromagnetic", "kind_of_order_is_decided_in_this_method": false}, "notes_on_the_results": {"notes": ["The remaining notes are on the crystal's structure and ground state.", "The magnetic order is undecided, since the lowest states are too close to rank with confidence."]}, "run_times": {"this_property": ["r²SCAN single point with band energies, 8 runs (32 atoms, 90 k-points, spin-polarised): from 51 s (bands at 1 k-point) to 4.8 min (bands at 160 k-points) on 16 vCPUs (AMD EPYC), summing to 28 min.", "BoltzTraP2, band interpolation and Boltzmann transport (32 atoms, 32 bands, 351 irreducible k-points): 12 s on 4 vCPUs (Intel Xeon).", "Together these used 7.6 vCPU-hours."]}}